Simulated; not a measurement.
{"material": "amorphous Hf₆₀Al₄₀ oxide", "family": "amorphous high-κ oxides", "design": {"base": "Hf", "second": "Al", "second_percent": 40, "third": null, "third_percent": 0, "fourth": null, "fourth_percent": 0, "nitrogen": 0}, "nominal_atomic_percent": {"Al": 14.29, "Hf": 21.43, "O": 64.29}, "method": "The learned potential PET-MAD-S 1.6 cooled 6 melts of about 98 atoms (starting temperature 4300 to 4500 K) at 94 to 98 K/ps, with its pressure corrected to DFT's, to 45% of their starting temperature, and then to 300 K in a few ps. r²SCAN+rVV10 then relaxed each glass's atoms and volume at 0 K. Springs kept the hot anions from pairing. So fast a quench leaves more disorder than a real glass has, and the composition may really crystallise or unmix. VASP then calculated the cells in r²SCAN+rVV10 at one k-point, without spin. A cell counts as relaxed if no force is over 0.15 eV/Å. A learned potential proposes how the ions follow a strain or a field, and directions in which it slides are pinned. That can leave one cell's modulus a fifth too high. The moduli are Voigt's averages, an upper bound. Neighbours are counted within 1.32 times the cation's usual distance to its three nearest anions, and their means are over the cations. The mean bond length averages each kind of bond's median. The formation energy is from the elements' crystals and molecules, whose runs had their own cutoff and k-meshes, with no correction. The electrons' responses are plain r²SCAN's. The spectrum is of independent electrons on a finer mesh, with the empty bands raised by HSE06's shift. Tauc's line is fitted where α is 30,000 to 200,000 per cm, and no gap is given where it ends well below the cells' lowest transitions. The index is at 633 nm, from ε∞ in a finite field, with that spectrum's dispersion.", "check_against_measurements": {"summary": "Against measurements on dense films and bulk glasses of oxides and oxynitrides, this method's mean error, and its root-mean-square error in a change, were: density 1% low and 5% (45 cases); Young's modulus 18% low and 21% (29 cases); index 1% high and 3% (34 cases); dielectric constant κ 3% low and 37% (76 cases); Tauc gap 13% low and 23% (31 cases, and 1 with no value). Over amorphous materials of all sorts, they were 1% high and 2% for 50 bond lengths, and 1% high and 13% for 53 coordination numbers. No formation energy or thermal conductivity was compared.", "properties": {"density": {"bar": "met", "least_change_taken_as_resolved": "12%"}, "Young's modulus": {"bar": "missed, with an error in a change of 21% (23% among films), against a bar of 11% and 64% for predicting no change", "least_change_taken_as_resolved": "26%"}, "refractive index": {"bar": "missed, with an error in a change of 4.1% among films, against a bar of 3.5% and 19% for predicting no change", "least_change_taken_as_resolved": "7%"}, "dielectric constant κ": {"bar": "missed, with an error in a change of 37% (45% among films), against a bar of 15% and 90% for predicting no change", "least_change_taken_as_resolved": "57%"}, "Tauc gap": {"bar": "missed, with an error in a change of 23%, against a bar of 9% and 39% for predicting no change", "least_change_taken_as_resolved": "26%"}, "mean bond length": {"bar": "missed, with an error in a change of 2.7% among films, against a bar of 2% and 22% for predicting no change", "least_change_taken_as_resolved": "4%"}, "mean coordination number": {"bar": "missed, with an error in a change of 13% (15% among films), against a bar of 10% and 69% for predicting no change", "least_change_taken_as_resolved": "17%"}}}, "density_g_per_cm3": {"mean": 7.509, "standard_error": 0.133, "cells": 6}, "youngs_modulus_gpa": {"mean": 156.271, "standard_error": 1.922, "cells": 6}, "refractive_index": {"mean": 1.982, "standard_error": 0.015, "cells": 4}, "static_dielectric_constant": {"mean": 17.357, "standard_error": 1.159, "cells": 4}, "tauc_gap_ev": {"mean": 5.596, "standard_error": 0.078, "cells": 4}, "mean_coordination": {"mean": 5.776, "standard_error": 0.093, "cells": 6}, "mean_bond_length_angstrom": {"mean": 2.015, "standard_error": 0.006, "cells": 6}, "formation_energy_ev_per_atom": {"mean": -3.535, "standard_error": 0.002, "cells": 6}, "reuss_lower_bound_on_youngs_modulus_gpa": 143.519, "neighbours": {"Al": {"O": {"number": 4.762, "median_distance_angstrom": 1.821}}, "Hf": {"O": {"number": 6.452, "median_distance_angstrom": 2.11}}, "O": {"Al": {"number": 1.058, "median_distance_angstrom": 1.821}, "Hf": {"number": 2.151, "median_distance_angstrom": 2.11}}}, "spectrum": {"note": "Near and below the gap it includes the defect states that so fast a quench leaves.", "photon_energy_ev": [4.6, 5.1, 5.6, 6.1, 6.6, 7.1, 7.6, 8.1, 8.6], "epsilon_2": [0.0, 0.002, 0.047, 0.271, 0.907, 2.021, 3.196, 3.977, 4.311]}, "notes_on_the_results": {"remarks": ["HSE06's highest filled and lowest empty levels at Γ, which may be a defect's, lie 5.01, 5.78, 5.37, 5.49 eV apart in the cells. It puts the six levels on each side of the gap 1.14 eV further apart, on average, than r²SCAN does.", "Tauc's line is fitted to the cells' mean r²SCAN spectrum of independent electrons, raised by that much, where α is 30,000 to 200,000 cm⁻¹. α first reaches 10,000 cm⁻¹ at 5.75 eV and 100,000 cm⁻¹ at 6.55 eV.", "The cells' own indices are 2.002, 1.961, 1.952, 2.012, and those cells' mean density is 7.666 g/cm³."]}, "run_times": ["melt and quench on the learned potential PET-MAD-S 1.6 (with VASP's single points, to correct its pressure), 6 runs (98 atoms): 2,858 to 6,653 s each on 4 vCPUs (Intel Xeon).", "r²SCAN+rVV10 relaxation in VASP, 6 runs (98 atoms): 214 to 661 s each on 16 vCPUs (AMD EPYC).", "r²SCAN response to a field in VASP, 4 runs (98 atoms): 679 to 1,052 s each on 16 vCPUs (AMD EPYC).", "r²SCAN+rVV10 force constants in VASP, 4 runs (98 atoms): 502 to 835 s each on 16 vCPUs (AMD EPYC, Intel Xeon).", "r²SCAN+rVV10 elastic constants in VASP, 6 runs (98 atoms): 695 to 1,379 s each on 16 vCPUs (AMD EPYC, Intel Xeon).", "HSE06 levels in VASP, 4 runs (98 atoms): 125 to 181 s each on 16 vCPUs (AMD EPYC).", "r²SCAN optical spectrum in VASP, 4 runs (98 atoms): 430 to 531 s each on 16 vCPUs (AMD EPYC)."]}